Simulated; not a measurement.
{"series": "Capture at the levels of Zn_Ga–v_Ga in β-Ga₂O₃", "what_changes": "the charge", "about": "These values are gathered from the members' own records, and the series may have further members that aren't given here. A pair of members is compared in the methods that have both. The methods disagree on it if two put it in opposite orders, each by more than any stated margin, and it's otherwise too close to tell if one is within that margin. Signs are counted likewise. A percentage is null where the mean size is within the margin. Agreement between methods doesn't show that they're right.", "quantities": [{"quantity": "the level above the valence band, in eV", "methods_and_checks": ["DFT, in supercells of 120 to 224 sites, with the screened hybrid HSE06, r²SCAN with 1/ε∞ of exact exchange (DD-r²SCAN), the middle-range hybrid HISS and plain r²SCAN. Each has its own band edges and its own curves, along the line between the two charges' minima. A small v is a vacancy. HSE06's levels passed their lab check, missing 55 measured ones, mostly in Si, Ge and GaN, by 0.13 eV on average (10% of the gap), while HISS's and r²SCAN's failed it. HSE06's differences within a host missed by 0.14 eV, nearly their own mean size, its only three in oxides were about 0.4 eV too shallow, and no gate oxide or silicon nitride was checked."], "members": [{"member": "(+2/+1)", "note": "It lies on site 1 of Ga's 2 kinds (4 O at a mean 1.84 Å in the crystal) and site 1 of Ga's 2 kinds (4 O at a mean 1.84 Å in the crystal). Its own record has further notes. It's outside the gap in r²SCAN. The search for starts, in HSE06 or r²SCAN, met a state well under its own lowest Zn_Ga–v_Ga(+2), at this charge or another, in which the host had rearranged further or another defect had formed. That state wasn't taken as a start. The search for starts, in HSE06 or r²SCAN, met a state well under its own lowest Zn_Ga–v_Ga(+1), at this charge or another, in which the host had rearranged further or another defect had formed. That state wasn't taken as a start.", "HSE06": 0.63, "DD-r²SCAN": 1.41, "HISS": 1.23, "r²SCAN": -0.11}, {"member": "(+1/0)", "note": "It lies on site 1 of Ga's 2 kinds (4 O at a mean 1.84 Å in the crystal) and site 1 of Ga's 2 kinds (4 O at a mean 1.84 Å in the crystal). 0 is never the stable charge. Its own record has further notes. The search for starts, in HSE06 or r²SCAN, met a state well under its own lowest Zn_Ga–v_Ga(+1), at this charge or another, in which the host had rearranged further or another defect had formed. That state wasn't taken as a start.", "HSE06": 1.67, "DD-r²SCAN": 2.53, "HISS": 2.37, "r²SCAN": 0.8}, {"member": "(-1/-2)", "note": "It lies on site 1 of Ga's 2 kinds (4 O at a mean 1.84 Å in the crystal) and site 2 of Ga's 2 kinds (6 O at a mean 2.00 Å in the crystal). -1 is never the stable charge. Its own record has further notes.", "HSE06": 1.42, "DD-r²SCAN": 2.14, "HISS": 1.94, "r²SCAN": 0.7}], "agreement": {"margin": 0.03, "all methods": {"on_each_pair's_order": {"agree": 3, "disagree": 0}}, "DD-r²SCAN against HSE06": {"on_each_member's_sign": {"agree": 3, "disagree": 0}, "on_each_pair's_order": {"agree": 3, "disagree": 0}, "mean_difference": 0.787, "mean_absolute_difference_as_percent_of_the_mean_size": 63.4, "mean_absolute_difference_in_changes_between_members_as_percent_of_their_mean_size": 13.5}, "HISS against HSE06": {"on_each_member's_sign": {"agree": 3, "disagree": 0}, "on_each_pair's_order": {"agree": 3, "disagree": 0}, "mean_difference": 0.607, "mean_absolute_difference_as_percent_of_the_mean_size": 48.9, "mean_absolute_difference_in_changes_between_members_as_percent_of_their_mean_size": 17.3}, "r²SCAN against HSE06": {"on_each_pair's_order": {"agree": 3, "disagree": 0}, "mean_difference": -0.777, "mean_absolute_difference_as_percent_of_the_mean_size": 62.6, "mean_absolute_difference_in_changes_between_members_as_percent_of_their_mean_size": 14.4}}}, {"quantity": "the mean of the two charges' relaxation energies, in eV", "methods_and_checks": ["DFT, in supercells of 120 to 224 sites, with the screened hybrid HSE06, r²SCAN with 1/ε∞ of exact exchange (DD-r²SCAN), the middle-range hybrid HISS and plain r²SCAN. Each has its own band edges and its own curves, along the line between the two charges' minima. A small v is a vacancy. These missed their lab check: 20 in HSE06, mostly in GaN, were too large by 0.17 eV on average (53% of their mean), as an offset and not a factor, though changes within a host were good to 28%."], "members": [{"member": "(+2/+1)", "note": "It lies on site 1 of Ga's 2 kinds (4 O at a mean 1.84 Å in the crystal) and site 1 of Ga's 2 kinds (4 O at a mean 1.84 Å in the crystal). Its own record has further notes. r²SCAN's rests on an extended curve.", "HSE06": 1.27, "DD-r²SCAN": 1.44, "HISS": 1.51, "r²SCAN": 0.95}, {"member": "(+1/0)", "note": "It lies on site 1 of Ga's 2 kinds (4 O at a mean 1.84 Å in the crystal) and site 1 of Ga's 2 kinds (4 O at a mean 1.84 Å in the crystal). 0 is never the stable charge. Its own record has further notes. r²SCAN's rests on an extended curve.", "HSE06": 1.29, "DD-r²SCAN": 1.37, "HISS": 1.42, "r²SCAN": 1.07}, {"member": "(-1/-2)", "note": "It lies on site 1 of Ga's 2 kinds (4 O at a mean 1.84 Å in the crystal) and site 2 of Ga's 2 kinds (6 O at a mean 2.00 Å in the crystal). -1 is never the stable charge. Its own record has further notes."}], "agreement": {"margin": 0.03, "all methods": {"on_each_member's_sign": {"disagree": 0}, "on_each_pair's_order": {"agree": 0}}, "DD-r²SCAN against HSE06": {"on_each_member's_sign": {"disagree": 0}, "on_each_pair's_order": {"agree": 0, "disagree": 0}, "mean_difference": 0.125, "mean_absolute_difference_as_percent_of_the_mean_size": 9.8, "mean_absolute_difference_in_changes_between_members_as_percent_of_their_mean_size": null}, "HISS against HSE06": {"on_each_member's_sign": {"disagree": 0}, "on_each_pair's_order": {"agree": 0, "disagree": 0}, "mean_difference": 0.185, "mean_absolute_difference_as_percent_of_the_mean_size": 14.5, "mean_absolute_difference_in_changes_between_members_as_percent_of_their_mean_size": null}, "r²SCAN against HSE06": {"on_each_member's_sign": {"disagree": 0}, "on_each_pair's_order": {"agree": 0, "disagree": 0}, "mean_difference": -0.27, "mean_absolute_difference_as_percent_of_the_mean_size": 21.1, "mean_absolute_difference_in_changes_between_members_as_percent_of_their_mean_size": null}}}, {"quantity": "the classical barrier to capturing an electron, in eV, where the level is in the gap and the curves give one under 2.5", "methods_and_checks": ["DFT, in supercells of 120 to 224 sites, with the screened hybrid HSE06, r²SCAN with 1/ε∞ of exact exchange (DD-r²SCAN), the middle-range hybrid HISS and plain r²SCAN. Each has its own band edges and its own curves, along the line between the two charges' minima. A small v is a vacancy. These missed their lab check: half of 16 in HSE06 were 0.12 to 2.3 eV where the measured activation energy is under 0.09, so a high one doesn't show that the real capture is slow."], "members": [{"member": "(+2/+1)", "note": "It lies on site 1 of Ga's 2 kinds (4 O at a mean 1.84 Å in the crystal) and site 1 of Ga's 2 kinds (4 O at a mean 1.84 Å in the crystal). Its own record has further notes. HSE06's, DD-r²SCAN's and HISS's rest on an extended curve."}, {"member": "(+1/0)", "note": "It lies on site 1 of Ga's 2 kinds (4 O at a mean 1.84 Å in the crystal) and site 1 of Ga's 2 kinds (4 O at a mean 1.84 Å in the crystal). 0 is never the stable charge. Its own record has further notes."}, {"member": "(-1/-2)", "note": "It lies on site 1 of Ga's 2 kinds (4 O at a mean 1.84 Å in the crystal) and site 2 of Ga's 2 kinds (6 O at a mean 2.00 Å in the crystal). -1 is never the stable charge. Its own record has further notes."}]}, {"quantity": "the classical barrier to capturing a hole, in eV, where the level is in the gap and the curves give one under 2.5", "methods_and_checks": ["DFT, in supercells of 120 to 224 sites, with the screened hybrid HSE06, r²SCAN with 1/ε∞ of exact exchange (DD-r²SCAN), the middle-range hybrid HISS and plain r²SCAN. Each has its own band edges and its own curves, along the line between the two charges' minima. A small v is a vacancy. These missed their lab check: half of 16 in HSE06 were 0.12 to 2.3 eV where the measured activation energy is under 0.09, so a high one doesn't show that the real capture is slow."], "members": [{"member": "(+2/+1)", "note": "It lies on site 1 of Ga's 2 kinds (4 O at a mean 1.84 Å in the crystal) and site 1 of Ga's 2 kinds (4 O at a mean 1.84 Å in the crystal). Its own record has further notes.", "HSE06": 0.08, "DD-r²SCAN": 0.0, "HISS": 0.01}, {"member": "(+1/0)", "note": "It lies on site 1 of Ga's 2 kinds (4 O at a mean 1.84 Å in the crystal) and site 1 of Ga's 2 kinds (4 O at a mean 1.84 Å in the crystal). 0 is never the stable charge. Its own record has further notes. HSE06's, DD-r²SCAN's and r²SCAN's rest on an extended curve.", "HSE06": 0.04, "r²SCAN": 0.01}, {"member": "(-1/-2)", "note": "It lies on site 1 of Ga's 2 kinds (4 O at a mean 1.84 Å in the crystal) and site 2 of Ga's 2 kinds (6 O at a mean 2.00 Å in the crystal). -1 is never the stable charge. Its own record has further notes."}]}]}